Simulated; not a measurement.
{"formula": "Ni9S8", "space_group": "C222", "property": "magnetic ground state among collinear orders", "method": {"name": "r²SCAN", "program": "dft", "known_error": "On metals of V to Ni other than oxides and halides in our tests, it told rightly whether a magnet has a net moment or is an antiferromagnet in 82 of 96, made strong magnets' net moments 14% too large on average, and gave moments to 13 of 22 that have no magnetic order. Its competing phases and elements may have used any of our builds. Put on one zero, their energies agreed within 0.13 meV per atom in nine of ten, but about one magnetic run in fifty ended in another state."}, "structure": {"cell": {"a": 9.213, "b": 11.081, "c": 9.308}, "sites": [["Ni", "2a", 0, 0, 0], ["Ni", "2c", 0.5, 0, 0.5], ["Ni", "4e", 0.2783, 0, 0], ["Ni", "4h", 0, 0.2636, 0.5], ["Ni", "4j", 0, 0.5, 0.2151], ["Ni", "4k", 0.25, 0.25, 0.7301], ["Ni", "8l", 0.1258, 0.0875, 0.3736], ["Ni", "8l", 0.1265, 0.3171, 0.1218], ["S", "8l", 0.1184, 0.3486, 0.8803], ["S", "8l", 0.1195, 0.1211, 0.6138], ["S", "8l", 0.1322, 0.1164, 0.1342], ["S", "8l", 0.1326, 0.3846, 0.3607]], "relaxed_in": "r²SCAN", "starting_structure": "a calculated one from the Materials Project"}, "values": {"magnetic_order": "none", "kind_of_order_is_decided_in_this_method": true, "net_moment_μB_per_formula_unit": 0.0}, "ground_state": {"method": "r²SCAN", "program": "dft", "energy_above_hull_meV_per_atom": 17}, "notes_on_the_results": {"notes": ["No lower state came from starting with parallel or opposed spins."]}}